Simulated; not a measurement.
{"formula": "Zn3Ta2O8", "space_group": "C2/c", "property": "Seebeck coefficient against doping and temperature", "of": {"carriers": "electrons"}, "method": {"name": "Boltzmann equation at a constant relaxation time, on HSE06's bands with spin–orbit coupling, as our own script fitted them to its levels and r²SCAN's", "program": "The DFT code and BoltzTraP2 26.3.1", "known_error": "In our only tests with gaps over 1 eV in r²SCAN, on three oxides and TiCoSb, whose gaps reach 2.2 eV, it fell short of all 14 measured coefficients, typically by a third. Our checks add no k-points between the lines that a note describes, so a value can occasionally be off by several times what they show, above all where many bands cross near an edge, as in a supercell."}, "notes": ["Each mass is that of one parabolic band with as many electrons and the same conductivity or Seebeck coefficient.", "The values without an axis are for grains of all orientations side by side. In so low a symmetry the axes are the conductivity's principal ones, which are found anew at each doping and temperature.", "While one sign of carrier conducts, the coefficient depends on how the relaxation time changes with energy, and not on its length. The second set of values has scattering in proportion to the density of states, which in doped crystals missed measurements by more, nearly always falling short, and sometimes had the wrong sign.", "Doping only moves the Fermi level in the static crystal's bands, which is crude at 10²¹ per cm³. Phonon drag and polarons are left out, and whether the crystal can be so doped or so heated isn't calculated.", "The remaining notes are on the crystal's structure and ground state.", "In a wide-gap oxide of Ti, V, Nb, Ta, Mo or W, the gap in r²SCAN is typically 0 to 15% below the measured edge of absorption, by our tests."], "values": {"net_doping_per_cm3": [1e+18, 1e+19, 1e+20, 1e+21], "seebeck_coefficient_microvolt_per_K": {"300 K": [-480, -285, -122, -64], "600 K": [-611, -415, -233, -110], "900 K": [-695, -497, -306, -143]}, "seebeck_coefficient_with_scattering_by_density_of_states_microvolt_per_K": {"300 K": [-420, -226, -53, 15], "600 K": [-516, -319, -130, 1], "900 K": [-588, -390, -197, -35]}, "seebeck_coefficient_by_axis_microvolt_per_K": {"best conducting": {"300 K": [-480, -285, -119, -67], "600 K": [-604, -408, -226, -114], "900 K": [-690, -493, -302, -145]}, "second": {"300 K": [-478, -283, -116, -65], "600 K": [-606, -409, -228, -114], "900 K": [-695, -497, -306, -149]}, "third": {"300 K": [-485, -291, -140, -56], "600 K": [-640, -443, -260, -95], "900 K": [-706, -508, -313, -128]}}, "conductivity_over_relaxation_time_1e18_per_ohm_m_s": {"300 K": [0.031, 0.31, 2.6, 13], "600 K": [0.021, 0.2, 1.9, 12], "900 K": [0.014, 0.14, 1.3, 9.7]}, "conductivity_over_relaxation_time_by_axis_1e18_per_ohm_m_s": {"best conducting": {"300 K": [0.05, 0.49, 4.2, 20], "600 K": [0.032, 0.32, 2.8, 18], "900 K": [0.021, 0.21, 2.0, 15]}, "second": {"300 K": [0.029, 0.28, 2.4, 11], "600 K": [0.019, 0.18, 1.6, 9.8], "900 K": [0.012, 0.12, 1.2, 8.4]}, "third": {"300 K": [0.015, 0.15, 1.3, 9.1], "600 K": [0.012, 0.11, 1.1, 7.4], "900 K": [0.0086, 0.085, 0.82, 5.9]}}, "fermi_level_above_the_conduction_band_bottom_eV": {"300 K": [-0.08, -0.02, 0.07, 0.21], "600 K": [-0.23, -0.11, 0.01, 0.18], "900 K": [-0.43, -0.25, -0.07, 0.14]}, "conductivity_mass_in_electron_masses": {"300 K": [0.91, 0.92, 1.1, 2.1], "600 K": [1.4, 1.4, 1.5, 2.4], "900 K": [2.0, 2.0, 2.1, 2.9]}, "seebeck_mass_in_electron_masses": {"300 K": [0.9, 0.91, 0.99, 2.2], "600 K": [1.2, 1.3, 1.4, 2.0], "900 K": [1.6, 1.6, 1.6, 1.9]}, "highest_power_factor_over_relaxation_time_1e10_W_per_m_K2_s": {"300 K": 5.5, "600 K": 14, "900 K": 20}, "doping_at_that_power_factor_per_cm3": {"300 K": 9e+20, "600 K": 7e+20, "900 K": 7e+20}, "seebeck_coefficient_at_that_power_factor_microvolt_per_K": {"300 K": -66, "600 K": -123, "900 K": -162}, "with_a_coefficient_of_at_least_100_microvolt_per_K": {"highest_power_factor_over_relaxation_time_1e10_W_per_m_K2_s": {"300 K": 3.9}, "doping_at_that_power_factor_per_cm3": {"300 K": 2e+20}, "seebeck_coefficient_at_that_power_factor_microvolt_per_K": {"300 K": -100}}, "gap_of_these_bands_eV": 5.46}, "structure": {"cell": {"a": 8.866, "b": 8.41, "c": 9.504, "beta": 116.1}, "sites": [["Zn", "4e", 0, 0.2378, 0.25], ["Zn", "8f", 0.1579, 0.4778, 0.9954], ["Ta", "8f", 0.0813, 0.1424, 0.6272], ["O", "8f", 0.04, 0.1014, 0.1045], ["O", "8f", 0.0548, 0.3639, 0.5905], ["O", "8f", 0.15, 0.1345, 0.8552], ["O", "8f", 0.1968, 0.3767, 0.3547]], "relaxed_in": "r²SCAN", "starting_structure": "a calculated one from the Materials Project"}, "ground_state": {"method": "r²SCAN", "program": "dft", "energy_above_hull_meV_per_atom": 0, "magnetic_order": "none"}, "notes_on_the_results": {"notes": ["The bands are r²SCAN's, corrected by a fit to HSE06's own levels at 36 k-points. Near the edges the fit misses a point that is left out of it by about 3 meV, on average.", "The bands have a gap of 5.46 eV, against a gap of 4.25 eV in r²SCAN with spin–orbit coupling.", "Within 0.3 eV of their bottom, the conduction bands have minima at Γ (one valley) and at Γ (one valley, 0.14 eV higher).", "The sums count the calculated bands' states within 1.2 eV of the band edges, with BoltzTraP2's limit on the Fermi function's argument (fd._FD_XMAX) set to 60. For the second set, our script finds the mean squared velocity at each energy in bins of 0.005 meV, on up to eight randomly shifted k-meshes.", "BoltzTraP2 interpolated the bands from 440 k-points that symmetry leaves distinct, and misses further points near the edges by about 2 meV. The crystal's lattice planes lie up to 8.5 Å apart, so each k-point near a band edge was put on a line of 16 across the zone, at right angles to those planes. As a check, the sums were repeated with lines of half as many, and with a Fourier series that is smoother from one line to the next, each time with other random shifts. That changes the given tables of Seebeck coefficients and conductivities by 3% or less, with a coefficient's size taken as at least 86 μV/K and at most 500.", "The highest power factor is sought among the dopings of 10¹⁷ to 10²¹ per cm³ that give the coefficient the carriers' own sign, and leave the Fermi level within 0.5 eV of the gap. At 300 K its coefficient is under 100 μV/K in size, so the carriers' own conduction of heat would leave a poor thermoelectric."]}, "run_times": {"this_property": ["r²SCAN+SOC single point with band energies, 10 runs (26 atoms, 32 k-points): from 16 s (bands at 5 k-points) to 5.3 min (bands at 67 k-points) on 16 vCPUs, summing to 23 min.", "Gaussian-process model of a hybrid's correction to the bands, 3 runs: 1 to 2 s each on 4 vCPUs (AMD EPYC), summing to 5 s.", "HSE06+SOC single point with band energies, 4 runs (26 atoms, 12 k-points, light settings): from 1.9 min (bands at 6 k-points) to 2.4 min (bands at 9 k-points) on 32 vCPUs (AMD EPYC), summing to 8.6 min.", "BoltzTraP2, band interpolation and Boltzmann transport, 3 runs (26 atoms, 25 bands): from 53 s (224 irreducible k-points) to 62 s (440 irreducible k-points) on 4 vCPUs (AMD EPYC), summing to 2.9 min.", "BoltzTraP2, band interpolation and search for valleys (26 atoms, 25 bands, 112 irreducible k-points): 4 s on 4 vCPUs (AMD EPYC).", "Together these used 11 vCPU-hours."]}}